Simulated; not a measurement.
{"formula": "Ni2ScAsO6", "space_group": "R3", "property": "piezoelectric response", "method": {"name": "r²SCAN+U (U = 2.4 eV on Ni), from the Berry phases and stresses of strained cells, the Born charges and the vibrations at Γ, at 0 K, with those charges from Berry phases, and with the electronic permittivity in HSE06, in its magnetic order", "program": "dft", "known_error": "In our tests of r²SCAN on three crystals like wurtzite, d₃₃ was 2 to 20% from the measured one, and a soft crystal's coefficients, or those whose electrons' and atoms' parts largely cancel, can be much further off; none of those tests was on a magnet."}, "notes": ["Perturbation theory here doesn't take r²SCAN with spin, so the electronic permittivity, on which k² and g rest in part, is HSE06's. In our tests HSE06's electronic permittivity was 5% below the measured one in MnO, and 7 to 25% below PBEsol+U's in four oxides.", "The coefficients are the independent ones of one domain, in Voigt's notation, with x along a and y in the plane of a and b. e is for a held strain, and d for a free crystal. Both change sign in the inverted crystal.", "The remaining notes are on the crystal's structure and ground state.", "In our tests on oxides of divalent Mn or Ni, the gap in r²SCAN with a U was mostly too narrow, by up to 1.8 eV.", "r²SCAN+U can choose the wrong magnetic order, or give one to a crystal that really has none."], "caution": "Some of these results are doubtful; see the notes after them.", "structure": {"cell": {"a": 5.05, "c": 13.698}, "sites": [["Ni", "3a", 0, 0, 0], ["Ni", "3a", 0, 0, 0.4927], ["Sc", "3a", 0, 0, 0.2032], ["As", "3a", 0, 0, 0.6944], ["O", "9b", 0.0091, 0.3726, 0.4281], ["O", "9b", 0.0506, 0.6727, 0.2722]], "relaxed_in": "r²SCAN+U (U = 2.4 eV on Ni)", "starting_structure": "a calculated one from the Alexandria database"}, "values": {"largest_longitudinal_e_C_per_m2": 0.93, "largest_longitudinal_d_pC_per_N": 3.5, "largest_shear_d_pC_per_N": 6.7, "size_of_hydrostatic_d_pC_per_N": 1.7, "largest_longitudinal_g_mV_m_per_N": 30.5, "largest_thickness_coupling_k2_percent": 2.1, "largest_shear_thickness_coupling_k2_percent": 4.5, "largest_clamped_film_e31f_C_per_m2": 0.6, "largest_harvesting_figure_GPa": 3.1, "e_C_per_m2": {"e11": -0.29, "e14": 0.02, "e15": 0.65, "e22": 0.29, "e31": 0.3, "e33": 0.43}, "d_pC_per_N": {"d11": -1.1, "d14": 0.4, "d15": 5.6, "d22": 1.4, "d31": 0.3, "d33": 1.1}, "elastic_constants_GPa": {"C11": 345, "C12": 150, "C13": 131, "C33": 324, "C44": 110, "C14": -3.6, "C15": -11.9}}, "ground_state": {"method": "r²SCAN+U", "program": "dft", "energy_above_hull_meV_per_atom": 44, "magnetic_order": "ferrimagnetic"}, "notes_on_the_results": {"notes": ["The longitudinal e is largest in size along (x, y, z) = (0.22, 0.81, 0.54), at +0.93 C/m². Of that, −0.08 comes from the electrons with the atoms held, and +1.01 from the atoms' shifts.", "A plate's most nearly longitudinal thickness vibration has a coupling k² of up to 2.1%, with the plate's normal along (x, y, z) = (0.20, 0.82, 0.53). Along it, the static permittivity with the cell held is 12.7, and the stiffness against stretching is 359 GPa. A shear thickness vibration's k² is up to 4.5%, with the normal along (x, y, z) = (0.71, 0.71, 0.00). Its motion is along (x, y, z) = (−0.39, 0.35, 0.86), with an e of 0.77 C/m² in size and a stiffness at zero field of 116 GPa. The static permittivity along that normal is 12.4.", "In a film that its substrate holds in the plane, the transverse coefficient e₃₁,f, which is the charge on its faces for a stretch in the plane, is up to 0.60 C/m² in size, with the film's normal along (x, y, z) = (0.00, 0.85, 0.52). With that normal, e₃₁,f is −0.59 C/m² for a stretch along (x, y, z) = (0.59, −0.42, 0.69), against −0.30 for one across that. Of the −0.59, +0.06 comes from the electrons with the atoms held, and −0.65 from the atoms' shifts, to which the vibration at 250 cm⁻¹ (54% Sc, 32% Ni and 11% As, by kinetic energy) gives −0.39. The harvesting figure e₃₁,f²/ε is up to 3.1 GPa, with the normal along (x, y, z) = (0.00, 0.85, 0.52), where the film's relative permittivity is 13.0.", "In size, the largest longitudinal d is 3.5 pC/N, along (x, y, z) = (0.20, 0.85, 0.50). The largest voltage coefficient g of a plate with electrodes on its faces, which is d over the free crystal's permittivity, both along its normal, is 30.5 mV m/N, along (x, y, z) = (0.20, 0.85, 0.48). The largest shear coefficient of any cut is 6.7 pC/N in size, with the field along (x, y, z) = (0.71, 0.71, 0.02), and the shear in a plane that contains the field. The hydrostatic coefficient, which is the polarisation that an equal pressure on all sides gives, is 1.7 pC/N in size. For a field along the polar axis, in whichever sense gives the larger result, the least of the three principal strain coefficients is 0.3 pC/N. That is no further from zero than its error of 0.8 pC/N, so its sign isn't settled.", "For comparison, the crystal was relaxed again and calculated wholly in PBEsol, with a U of 6.2 eV on Ni. Its volume there is the same. Its gap on the k-mesh is then 3.15 eV. That gives a largest longitudinal e of 0.95 C/m² and d of 3.9 pC/N. That relaxation, and any run in PBEsol with phonons or Berry phases, count in this record's times, but not in its values.", "The remaining notes are on the crystal's structure and ground state.", "Its opposed Ni moments are equal, as in an antiferromagnet, and it counts as ferrimagnetic only because no symmetry relates their sites."]}, "run_times": {"this_property": ["r²SCAN+U finite-difference Γ-point phonons with their ground state (10 atoms, 98 k-points, spin-polarised): 2.0 min on 16 vCPUs (Intel Xeon).", "r²SCAN+U single point with Berry-phase polarisation, 26 runs (10 atoms, 5×5×5 k-mesh, spin-polarised): 25 to 65 s each on 4 vCPUs (Intel Xeon), summing to 24 min.", "HSE06 single point (10 atoms, 3×3×3 k-mesh, spin-polarised): 17 s on 16 vCPUs (Intel Xeon).", "HSE06 DFPT permittivity and Born charges with their ground state (10 atoms, 3×3×3 k-mesh, further k-points of its own for the field's response, spin-polarised): 3.3 min on 16 vCPUs (Intel Xeon).", "PBEsol+U single point, 2 runs (10 atoms, spin-polarised): 12 s (98 k-points) and 36 s (432 k-points) on 4 vCPUs (Intel Xeon).", "PBEsol+U relaxation (10 atoms, 98 k-points, spin-polarised, 5 steps): 25 s on 4 vCPUs (Intel Xeon).", "PBEsol+U single point with band energies (10 atoms, 432 k-points, bands at 92 k-points, spin-polarised): 19 s on 16 vCPUs (Intel Xeon).", "PBEsol+U single point with band energies, 2 runs (10 atoms, 432 k-points, spin-polarised): 33 s (bands at 15 k-points) and 41 s (bands at 25 k-points) on 4 vCPUs (Intel Xeon).", "PBEsol+U DFPT Γ-point phonons, permittivity and Born charges with their ground state (10 atoms, 98 k-points, further k-points of its own for the field's response, spin-polarised): 23 s on 16 vCPUs (Intel Xeon).", "PBEsol+U single point with Berry-phase polarisation, 5 runs (10 atoms, 5×5×5 k-mesh, spin-polarised): 21 to 44 s each on 4 vCPUs (Intel Xeon), summing to 3.2 min.", "Together these used 3.6 vCPU-hours."]}}